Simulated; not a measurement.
{"formula": "Sr6GaN2", "space_group": "C2/m", "property": "magnetic moments under pressure", "method": {"name": "r²SCAN+rVV10, from cells of slightly less and more volume with the shape and atoms relaxed, at 0 K", "program": "dft", "known_error": "In our tests of r²SCAN on three strongly magnetic metals, the net moment's fall with pressure was within 12% of the measured one in two of them, but three times too small in YFe₂, and in 29 crystals whose d ln m/d ln V was 1 or more, another meta-GGA found no magnetic order in half, and typically differed by a factor of two in the rest."}, "notes": ["The remaining notes are on the crystal's structure and ground state.", "r²SCAN+rVV10 can give a metal moments that are too large, or that the real one lacks, and can choose the wrong order."], "caution": "The crystal's structure or ground state is in some doubt; see the notes after the results.", "structure": {"cell": {"a": 13.122, "b": 5.312, "c": 9.455, "beta": 118.79}, "sites": [["Sr", "4i", 0.019, 0, 0.6787], ["Sr", "4i", 0.2951, 0, 0.4243], ["Sr", "4i", 0.3339, 0, 0.8808], ["Ga", "2a", 0, 0, 0], ["N", "4i", 0.1785, 0, 0.5872]], "relaxed_in": "r²SCAN+rVV10", "starting_structure": "a calculated one from the Alexandria database"}, "values": {"log_moment_slope_with_log_volume": 0.19, "hydrostatic_bulk_modulus_GPa": 30.7}, "ground_state": {"method": "r²SCAN+rVV10", "program": "dft", "energy_above_hull_meV_per_atom": 76, "magnetic_order": "ferromagnetic", "kind_of_order_is_decided_in_this_method": false}, "notes_on_the_results": {"notes": ["With 2% less and more volume (steps of 0.02 in ln V), and the shape and atoms relaxed, in the same magnetic order, the pressure changes by +0.64 and −0.59 GPa, which is a bulk modulus of 30.7 GPa. Each 1% of volume changes a by 0.28%, b by 0.32% and c by 0.35%, and the angles too.", "The integral of the spin density's size, which is 0.19 μB per atom, changes by −0.39% when squeezed and by +0.39% when stretched, so d ln m/d ln V is 0.19. The net moment changes by −0.029 and +0.020 μB per formula unit.", "The remaining notes are on the crystal's structure and ground state.", "The magnetic order is undecided, since the lowest states are too close to rank with confidence."]}, "run_times": {"this_property": ["r²SCAN+rVV10 relaxation in a fixed cell, 7 runs (9 atoms, 360 k-points, spin-polarised): from 29 s (1 step) to 80 s (4 steps) on 16 vCPUs (Intel Xeon), summing to 7.0 min."]}}